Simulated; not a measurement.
{"formula": "RbLiBi2Mo4O16", "space_group": "C2/c", "property": "band gap", "method": {"name": "HSE06, without phonons or spin–orbit coupling, but for the values that name the coupling", "program": "dft", "known_error": "In our tests on 25 oxides of early transition metals to which it gave 2 to 4 eV, HSE06 missed the measured gap, mostly an edge of absorption, by 0.4 eV on average, and was usually too wide."}, "notes": ["HSE06's band edges were sought on its k-mesh, at points where the ground state's bands lie at or near their edges, and where its own levels pointed to a narrower gap. So a place that symmetry doesn't fix is usually taken from those bands, and is only rough.", "The change that spin–orbit coupling makes to the gap is from HSE06 made self-consistent with it.", "HSE06's band edges weren't searched for again with the coupling, so its gap with that may really be narrower.", "Coordinates of k are in the reciprocal axes of the conventional cell."], "caution": "The crystal's structure or ground state is in some doubt; see the notes after the results.", "values": {"band_gap_eV": 3.96, "gap_type": "indirect, but nearly direct", "valence_top_at": "near k = (0.39, 0, 0.28)", "conduction_bottom_at": "near k = (0.44, 0.13, 0.12)", "least_direct_gap_eV": 3.97, "least_direct_gap_at": "near k = (0.41, 0.04, 0.15)", "band_gap_with_spin_orbit_eV": 3.67, "gap_type_with_spin_orbit": "direct, or nearly so", "least_direct_gap_with_spin_orbit_eV": 3.67}, "structure": {"cell": {"a": 5.302, "b": 12.994, "c": 19.631, "beta": 93.2}, "sites": [["Rb", "4e", 0, 0.0327, 0.25], ["Li", "4e", 0, 0.315, 0.25], ["Bi", "8f", 0.0026, 0.1468, 0.0374], ["Mo", "8f", 0.0114, 0.255, 0.6496], ["Mo", "8f", 0.0227, 0.4384, 0.0927], ["O", "8f", 0.1006, 0.4075, 0.33], ["O", "8f", 0.1244, 0.1391, 0.8294], ["O", "8f", 0.1526, 0.3325, 0.0441], ["O", "8f", 0.1758, 0.2424, 0.5706], ["O", "8f", 0.2287, 0.2891, 0.7153], ["O", "8f", 0.2339, 0.4563, 0.6038], ["O", "8f", 0.2453, 0.4822, 0.4601], ["O", "8f", 0.2441, 0.3459, 0.8654]], "relaxed_in": "r²SCAN", "starting_structure": "a measured one from the Crystallography Open Database"}, "ground_state": {"method": "r²SCAN", "program": "dft", "energy_above_hull_meV_per_atom": 0, "band_gap_eV": 3.17, "band_gap_with_spin_orbit_eV": 2.93, "magnetic_order": "none"}, "notes_on_the_results": {"notes": ["At their nearest, the two edges' k-points lie 0.10 Å⁻¹ apart.", "The remaining notes are on the crystal's structure and ground state.", "The ground state's band edges weren't searched for again with spin–orbit coupling, so its gap with that may be too wide."]}, "run_times": {"this_property": ["HSE06 single point with band energies, 2 runs (48 atoms, 12 k-points): 38 s (bands at 3 k-points) and 46 s (bands at 6 k-points) on 32 vCPUs (AMD EPYC).", "HSE06+SOC single point with band energies (48 atoms, 12 k-points, bands at 3 k-points): 4.9 min on 32 vCPUs (AMD EPYC).", "Together these used 3.3 vCPU-hours."]}}